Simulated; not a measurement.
{"formula": "ZnVTeO6", "space_group": "C2/c", "property": "effective masses", "method": {"name": "r²SCAN without spin–orbit coupling or phonons, as the bare bands' conductivity masses, averaged over each edge's carriers at 300 K", "program": "The DFT code and BoltzTraP2 26.3.1", "known_error": "We have no test on magnets or on bands as narrow as its holes', whose masses depend strongly on the functional, and whose real carriers often hop as small polarons."}, "notes": ["A carrier's mass is the harmonic mean over directions.", "The distance to the next band is the least at one k-point, among the states within 0.1 eV of the edge.", "A density-of-states mass is that of one band with both spins which would hold as many carriers.", "The moments are held in their order, which a real crystal may have lost at 300 K. Another order, even of nearly the same energy, can halve or double a heavy mass.", "Coordinates of k are in the reciprocal axes of the conventional cell.", "The remaining notes are on the crystal's structure and ground state.", "r²SCAN can choose the wrong magnetic order, or give one to a crystal that really has none."], "caution": "Some of these results are doubtful; see the notes after them.", "values": {"electron_mass_mₑ": 2.9, "electron_masses_by_direction_mₑ": {"along a": 1.1, "along b": 7.3, "normal to the ab plane": 43}, "electron_density_of_states_mass_mₑ": 5.7, "effective_density_of_conduction_states_at_300_K_per_cm3": 3.4e+20, "conduction_bottom_at": "near k = (0, 0.33, 0)", "distance_to_the_next_conduction_band_of_its_spin_eV": 0.0, "distance_to_the_conduction_bottom_of_the_other_spin_eV": 0.38, "hole_mass_mₑ": 7.5, "hole_masses_by_direction_mₑ": {"along b": 4.0, "at 8° from a": 12, "at 8° from the normal to the ab plane": 14}, "hole_density_of_states_mass_mₑ": 8.7, "effective_density_of_valence_states_at_300_K_per_cm3": 6.4e+20, "valence_top_at": "near k = (0, 0.58, 0)", "distance_to_the_next_valence_band_of_its_spin_eV": 0.0, "distance_to_the_valence_top_of_the_other_spin_eV": 1.51}, "structure": {"cell": {"a": 4.942, "b": 8.933, "c": 8.965, "beta": 90.82}, "sites": [["Zn", "4a", 0, 0, 0], ["V", "4e", 0, 0.3339, 0.25], ["Te", "4e", 0, 0.6566, 0.25], ["O", "8f", 0.145, 0.492, 0.1342], ["O", "8f", 0.1772, 0.1669, 0.1314], ["O", "8f", 0.1828, 0.1892, 0.6363]], "relaxed_in": "r²SCAN", "starting_structure": "a calculated one from the Alexandria database"}, "ground_state": {"method": "r²SCAN", "program": "dft", "energy_above_hull_meV_per_atom": 87, "magnetic_order": "ferromagnetic", "kind_of_order_is_decided_in_this_method": false}, "notes_on_the_results": {"notes": ["HSE06 puts the conduction bottom at Γ, so the electrons' masses may differ from these.", "HSE06 puts the valence top near k = (0.2, 1, 0), so the holes' masses may differ from these.", "The gap of these bands, 0.77 eV, is well under HSE06's, 2.75, but HSE06 can overstate the gaps of such compounds, so either may be the nearer.", "The remaining notes are on the crystal's structure and ground state.", "The crystal's relaxation began in space group P-31c with 18 atoms in the primitive cell, and didn't keep that symmetry.", "The magnetic order is undecided, since the lowest states are too close to rank with confidence.", "The gap depends on the order: in r²SCAN and on the same k-points, another state, with opposed spins and no net moment, has a gap that is 0.06 eV wider.", "Without a U, the gap in r²SCAN of a compound with moments on an open d shell can be several times too narrow."]}, "run_times": {"this_property": ["r²SCAN single point with band energies, 6 runs (18 atoms, 180 k-points, spin-polarised): from 14 s (bands at 2 k-points) to 48 s (bands at 320 k-points) on 16 vCPUs (AMD EPYC), summing to 3.4 min.", "BoltzTraP2, band interpolation and Boltzmann transport (18 atoms, 8 bands, 615 irreducible k-points): 11 s on 4 vCPUs (AMD EPYC).", "Together these used 54 vCPU-minutes."]}}